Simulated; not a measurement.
{"formula": "Co3Ga3Ge", "space_group": "R-3m", "property": "magnetic moments under pressure", "method": {"name": "r²SCAN, from cells of slightly less and more volume with the shape and atoms relaxed, at 0 K", "program": "dft", "known_error": "In our tests of r²SCAN on three strongly magnetic metals, the net moment's fall with pressure was within 12% of the measured one in two of them, but three times too small in YFe₂, and in 29 crystals whose d ln m/d ln V was 1 or more, another meta-GGA found no magnetic order in half, and typically differed by a factor of two in the rest."}, "notes": ["The remaining notes are on the crystal's structure and ground state.", "r²SCAN puts the magnetic metals Cr, Fe and Co too low in energy beside many of their compounds, so one that has been made can seem unstable, most of all where that element is among its competing phases.", "r²SCAN can give a metal moments that are too large, or that the real one lacks, and can choose the wrong order."], "values": {"log_moment_slope_with_log_volume": 2.15, "hydrostatic_bulk_modulus_GPa": 163}, "structure": {"cell": {"a": 7.966, "c": 4.949}, "sites": [["Co", "9d", 0.5, 0, 0.5], ["Ga", "9e", 0.5, 0, 0], ["Ge", "3a", 0, 0, 0]], "relaxed_in": "r²SCAN", "starting_structure": "a calculated one from the Alexandria database"}, "ground_state": {"method": "r²SCAN", "program": "dft", "energy_above_hull_meV_per_atom": 73, "magnetic_order": "ferromagnetic"}, "notes_on_the_results": {"notes": ["With 2% less and more volume (steps of 0.02 in ln V), and the shape and atoms relaxed, in the same magnetic order, the pressure changes by +3.42 and −3.11 GPa, which is a bulk modulus of 163 GPa. Each 1% of volume changes a by 0.31% and c by 0.38%.", "The integral of the spin density's size, which is 0.28 μB per atom, changes by −4.25% when squeezed and by +4.34% when stretched, so d ln m/d ln V is 2.15. The net moment changes by −0.058 and +0.057 μB per formula unit."]}, "run_times": {"this_property": ["r²SCAN relaxation in a fixed cell, 5 runs (7 atoms, 10×10×10 k-mesh, spin-polarised, 1 step): 10 to 13 s each on 16 vCPUs (AMD EPYC), summing to 56 s."]}}